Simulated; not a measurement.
{"formula": "CaPdTe", "space_group": "P6_3/mmc", "property": "optical response and colour of a metal", "method": {"name": "r²SCAN", "program": "dft", "known_error": "In our tests on 21 metals, its reflectance near 633 nm missed the measured one by 4 percentage points in the median, but by 19 to 28 in copper, TiN and AuAl₂, and in an earlier test by 38 in VN."}, "notes": ["The spectrum is that of independent particles, without local fields or spin–orbit coupling. The free electrons' damping isn't calculated, but taken as 0.1 eV. The transitions between bands are smeared by 0.1 eV, and their lifetimes, which would smooth peaks and dips, are left out.", "A reflectance is a flat surface's at normal incidence, and the colour is that of its mirror reflection in daylight. They and ε are means over polarisations. The film is free-standing and has that mean ε, and the sunlight is AM1.5G. The sphere is far smaller than the wavelength, and a value for a range is a mean over photon energy."], "caution": "Some of these results are doubtful; see the notes after them.", "structure": {"cell": {"a": 4.58, "c": 7.959}, "sites": [["Ca", "2a", 0, 0, 0], ["Pd", "2c", "1/3", "2/3", 0.25], ["Te", "2d", "1/3", "2/3", 0.75]], "relaxed_in": "r²SCAN", "starting_structure": "a calculated one, made by putting other elements into a structure from the Materials Project or the Crystallography Open Database and relaxing it with the learned potential PET-OMat"}, "values": {"unscreened_plasma_energy_of_free_electrons_eV": null, "polarisation_of_plasmon_and_onset": "none, as they are those of the mean ε", "lowest_plasmon_eV": null, "interband_onset_eV": null, "reflectance_percent": {"450 nm": 42, "550 nm": 46, "633 nm": 42, "650 nm": 40}, "permittivity_at_633_nm": {"ε1": 20, "ε2": 6.4}, "interband_ε2": {"0.5 eV": 3.5, "0.75 eV": 2.8, "1 eV": 2.6, "1.25 eV": 2.9, "1.5 eV": 3.7, "2 eV": 8.2, "3 eV": 13, "5 eV": 5.6}, "colour_CIELAB": {"L*": 73, "a*": -2, "b*": 3, "C*": 3}, "sunlight_absorbed_by_an_opaque_piece_percent": 62, "daylight_through_a_10_nm_film_percent": 27, "width_of_hyperbolic_range_eV": 0.0, "absorption_of_a_small_sphere_in_water_um2_per_um3": {"400 to 700 nm": 10, "700 to 1350 nm": 1.4}, "mean_interband_ε2_from_800_to_2500_nm": 3.0}, "ground_state": {"method": "r²SCAN", "program": "dft", "energy_above_hull_meV_per_atom": 79, "magnetic_order": "none"}, "notes_on_the_results": {"notes": ["In this method it is a semimetal, whose few free carriers depend on how the Fermi level is smeared. Their plasma energy comes out about 0.2 eV (0.2 across c and 0.1 along c), which is too rough to count as a value, and the plasmon gets none either.", "Up to 8 eV, the mean ε₂ of the transitions between bands has local peaks of 17 at 2.2 eV, 6.3 at 5.6 eV and 9.3 at 7.0 eV. It is already over 1 at 0.3 eV, the lowest energy that is looked at, so no onset is given.", "At 633 nm, depending on the polarisation, it reflects 40% across c and 45% along c, a contrast of 5 points.", "Between 0.5 and 5 eV, a small sphere of it in water absorbs with its most prominent peak at 4.35 eV, where its cross-section for each volume is 54 μm² per μm³ and ε is −1.0 + 3.9i for the polarisation that absorbs most. The sphere's plasmon needs ε₁ near −3.5 and a small ε₂.", "From 6.99 eV to 7.85 eV, ε₁ is negative for one polarisation and positive for another, and that is the widest of several such stretches. But to count as hyperbolic it has to be larger in size than ε₂ in both, and no such range is 0.05 eV wide. Within that stretch it comes nearest at 7.51 eV, where ε is −1.8 + 4.9i across c and 1.6 + 4.5i along c.", "The remaining notes are on the crystal's structure and ground state.", "The ground state's bands, in r²SCAN, touch or overlap only slightly, and that functional can close a real gap."]}, "run_times": {"this_property": ["r²SCAN single point with independent-particle optics (6 atoms, 600 k-points, 61 empty bands): 38 min on 4 vCPUs (AMD EPYC)."]}}